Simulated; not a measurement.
{"formula": "Pt2Al3", "space_group": "P-3m1", "property": "electron–phonon coupling and superconductivity", "method": {"name": "Harmonic phonons and their coupling to the electrons by linear response in PBEsol, with spin–orbit coupling, and then the isotropic Eliashberg equations, with an assumed μ* of 0.13, the conventional value (arXiv:cond-mat/9604124), which we take at the phonons' root mean square energy", "program": "dft", "known_error": "In our tests on 11 heavy superconductors it gave 0.4 to 3.4 times the measured transition temperatures, and typically 0.8 times."}, "notes": ["The mesh of phonons stands for a supercell 13 Å wide. The electrons' smearing of 0.4 eV, with which the phonons were calculated, can hide a weak charge-density wave. For the sums over the Fermi surface, the phonons and their coupling were interpolated onto a much denser mesh.", "With an eighth of the points on the mesh for the Fermi surface, λ comes out within 1%. The full mesh's density of states is within 3% of the converged one. The phonons' own mesh wasn't refined. At q = (0.5, 0, 0) and q = (0.5, 0, 0.5) in the reciprocal axes of the cell that is given, where a distortion would double the primitive cell, the phonons are merely interpolated, so an instability there could be missed.", "A transition temperature of zero means that none was found down to 0.1 K.", "It's in PBEsol since we don't run r²SCAN's linear response with spin–orbit coupling."], "caution": "Some of these results are doubtful; see the notes after them.", "values": {"electron_phonon_coupling_lambda": 0.17, "lambda_by_the_element_that_moves": {"Pt": 0.08, "Al": 0.09}, "three_lowest_branches_share_of_lambda_percent": 27, "most_strongly_coupled_share_of_the_zone_that_gives_half_of_lambda_percent": 38, "superconducting_temperature_K": 0.0, "superconducting_temperature_at_other_mu_star_K": {"0.10": 0, "0.16": 0}, "superconducting_temperature_anisotropic_K": 0.0, "sommerfeld_coefficient_with_phonon_enhancement_mJ_per_K2_per_mol_of_formula_units": 2.5, "states_of_both_spins_at_fermi_level_per_eV_per_atom": 0.18, "plasma_energy_eV": 5.2, "root_mean_square_fermi_speed_1e6_m_per_s": 0.96, "coupling_weighted_logarithmic_mean_phonon_energy_meV": 20, "coupling_weighted_root_mean_square_phonon_energy_meV": 27, "lambda_times_mean_square_phonon_energy_meV2": 130, "phonon_energy_below_which_half_of_lambda_lies_meV": 18, "highest_phonon_energy_meV": 50}, "structure": {"cell": {"a": 4.211, "c": 5.189}, "sites": [["Pt", "2d", "1/3", "2/3", 0.1662], ["Al", "1a", 0, 0, 0], ["Al", "2d", "1/3", "2/3", 0.647]], "relaxed_in": "r²SCAN", "starting_structure": "a calculated one from the Materials Project"}, "ground_state": {"method": "r²SCAN", "program": "dft", "energy_above_hull_meV_per_atom": 0, "magnetic_order": "none"}, "notes_on_the_results": {"notes": ["The values aren't for the structure given, but for the one to which it relaxes again in PBEsol without spin–orbit coupling, where its volume is 0.4% smaller.", "The remaining notes are on the crystal's structure and ground state.", "Learned potentials relaxed some other structures of this formula and put them higher, and DFT didn't calculate them, so one may still be lower."]}, "run_times": {"this_property": ["PBEsol single point, 2 runs (5 atoms): 4 s (144 k-points) and 7 s (1,152 k-points) on 4 vCPUs (Intel Xeon).", "PBEsol relaxation (5 atoms, 525 k-points, 5 steps): 7 s on 4 vCPUs (Intel Xeon).", "PBEsol+SOC DFPT electron–phonon coupling with its ground state, Boltzmann resistivity and Eliashberg equations (5 atoms, 486 k-points, 18-point q-mesh, 9,216-point fine k- and q-mesh): 38 min on 60 vCPUs (Intel Xeon).", "Together these used 38 vCPU-hours."]}}